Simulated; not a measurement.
{"formula": "K2TlMoF6", "space_group": "P2_1/c", "property": "magnetic ground state among collinear orders", "method": {"name": "r²SCAN+U (U = 2.7 eV on Mo)", "program": "dft", "known_error": "On oxides and halides with a U in our tests, it told rightly whether a magnet has a net moment or is an antiferromagnet in 158 of 184, missed measured ordered moments by 0.3 μB on average, and gave an order to 10 of 11 that really have none. Its competing phases and elements may have used any of our builds. Put on one zero, their energies agreed within 0.13 meV per atom in nine of ten, but about one magnetic run in fifty ended in another state."}, "notes": ["The moments are spins alone, and a site's is that within a sphere whose radius is about 0.4 of its atom's shortest bond. That holds only a third to three quarters of a 4d or 5d ion's spin.", "A label such as F1 counts that element's sites, in the structure's order.", "The values with spin–orbit coupling rest on a further run, with no atom moved and the spins started along c. All the others leave it out.", "The gap in r²SCAN+U may be too narrow, but a U on Mo or W can also open a gap in a crystal that is really a metal."], "caution": "Some of these results are doubtful; see the notes after them.", "values": {"magnetic_order": "ferromagnetic", "kind_of_order_is_decided_in_this_method": false, "net_moment_μB_per_formula_unit": 3.0, "magnetisation_T": 0.19, "site_moments_μB": {"Mo": 1.76, "F1": 0.03, "F3": 0.03}, "with_spin_orbit": {"sizes_of_spin_moments_μB": {"Mo": 1.75}, "net_spin_moment_μB_per_formula_unit": 3.0}, "without_it_on_the_same_k_points": {"sizes_of_spin_moments_μB": {"Mo": 1.75}, "net_spin_moment_μB_per_formula_unit": 3.0}, "list_of_orders": [{"order": "parallel spins", "energy_meV_per_magnetic_atom": 0}, {"order": "spins opposed in none of the Mo–Mo pairs at 6.23 Å, half at 6.28 Å and none at 6.63 Å", "energy_meV_per_magnetic_atom": 0.1}, {"order": "spins opposed in none of the Mo–Mo pairs at 6.23 Å, half at 6.28 Å and all at 6.63 Å", "energy_meV_per_magnetic_atom": 0.1}, {"order": "spins opposed in none of the Mo–Mo pairs at 6.23 Å, all at 6.28 Å and none at 6.63 Å", "energy_meV_per_magnetic_atom": 0.1}, {"order": "spins opposed in all of the Mo–Mo pairs at 6.23 Å, half at 6.28 Å and none at 6.63 Å", "energy_meV_per_magnetic_atom": 0.1}]}, "structure": {"cell": {"a": 6.229, "b": 6.63, "c": 10.669, "beta": 124.08}, "sites": [["K", "4e", 0.2218, 0.0531, 0.7402], ["Tl", "2a", 0, 0, 0], ["Mo", "2d", 0.5, 0, 0.5], ["F", "4e", 0.1847, 0.1652, 0.4583], ["F", "4e", 0.2586, 0.7493, 0.4138], ["F", "4e", 0.4102, 0.0777, 0.2878]], "relaxed_in": "r²SCAN+U (U = 2.7 eV on Mo)", "starting_structure": "a calculated one from the Alexandria database"}, "ground_state": {"method": "r²SCAN+U", "program": "dft", "energy_above_hull_meV_per_atom": 10}, "notes_on_the_results": {"notes": ["By their coarse meshes of k-points, the list's energies can be several meV off.", "The lowest orders that were compared lie within 1 meV per magnetic atom of each other, so in this method the crystal would order only below about 10 K, if at all, unless other pairs of spins couple more strongly.", "The magnetic order is undecided, since the lowest states are too close to rank with confidence. One of them has opposed spins and no net moment, and the values are for another.", "This is the lowest state found from nine collinear starts. The list's distances and energies, per Mo, are from rougher runs with fewer k-points, on the structure relaxed from parallel spins. With the full k-points, and relaxed only where that promised a gain, the best other state of short period (spins opposed in none of the pairs at 6.23 Å, all at 6.28 Å and none at 6.63 Å) lies 0.1 meV per Mo higher. An order that turns over less often, as with two layers up and two down, or unevenly, as with one spin in four, lies closer to parallel spins, at +0.1 meV per Mo with the full k-points, but isn't counted as the best other state. The gap depends on the order: in r²SCAN+U and on the same k-points, another state, with opposed spins and no net moment, has a gap that is 0.12 eV wider. In the rougher runs, an opposed order at +0.1 meV per Mo has a gap in r²SCAN+U that is 0.19 eV wider than parallel spins'. The list leaves out further states, from +0.1 up."]}}